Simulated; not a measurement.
{"formula": "NiCoFeF6", "space_group": "P4_2nm", "property": "band gap", "method": {"name": "HSE06, without phonons or spin–orbit coupling", "program": "dft", "known_error": "In our tests on 44 magnetic insulators of 3d metals, HSE06 missed the measured gap, mostly an edge of absorption, by 0.7 eV on average, and was usually too wide."}, "notes": ["Excitations within a partly filled d shell can absorb light far below this gap.", "The remaining notes are on the crystal's structure and ground state.", "r²SCAN+U can choose the wrong magnetic order, or give one to a crystal that really has none."], "structure": {"cell": {"a": 4.689, "c": 9.555}, "sites": [["Ni", "2a", 0, 0, 0], ["Co", "2a", 0, 0, 0.334], ["Fe", "2a", 0, 0, 0.6667], ["F", "4c", 0.1951, 0.1951, 0.1642], ["F", "4c", 0.1971, 0.1971, 0.839], ["F", "4c", 0.2001, 0.2001, 0.4974]], "relaxed_in": "r²SCAN+U (U = 2.4 eV on Ni, 2.3 eV on Co and 2.5 eV on Fe)", "starting_structure": "a calculated one from the Alexandria database"}, "values": {"band_gap_eV": 3.6, "gap_type": "direct", "valence_top_at": "M", "conduction_bottom_at": "M", "least_direct_gap_eV": 3.6, "sizes_of_the_largest_moments_within_atomic_spheres_μB": {"Fe": 3.47, "Co": 2.64, "Ni": 1.75}}, "ground_state": {"method": "r²SCAN+U", "program": "dft", "energy_above_hull_meV_per_atom": 3, "band_gap_eV": 2.68, "magnetic_order": "antiferromagnetic"}, "notes_on_the_results": {"notes": ["The conduction bands are as low at X, to within 0.01 eV."]}, "run_times": {"this_property": ["HSE06 single point with band energies (18 atoms, 75 k-points, bands at 6 k-points, spin-polarised): 2.2 min on 16 vCPUs (AMD EPYC)."]}}